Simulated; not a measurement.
{"formula": "Ti2NbZn6", "space_group": "P6/mmm", "property": "magnetic moments under pressure", "method": {"name": "r²SCAN, from cells of slightly less and more volume with the shape and atoms relaxed, at 0 K", "program": "dft", "known_error": "In our tests of r²SCAN on three strongly magnetic metals, the net moment's fall with pressure was within 12% of the measured one in two of them, but three times too small in YFe₂, and in 29 crystals whose d ln m/d ln V was 1 or more, another meta-GGA found no magnetic order in half, and typically differed by a factor of two in the rest."}, "caution": "The crystal's structure or ground state is in some doubt; see the notes after the results.", "values": {"log_moment_slope_with_log_volume": 3.4, "hydrostatic_bulk_modulus_GPa": 124}, "structure": {"cell": {"a": 7.307, "c": 2.93}, "sites": [["Ti", "2c", "1/3", "2/3", 0], ["Nb", "1a", 0, 0, 0], ["Zn", "6k", 0.3341, 0, 0.5]], "relaxed_in": "r²SCAN", "starting_structure": "a calculated one from the Alexandria database"}, "ground_state": {"method": "r²SCAN", "program": "dft", "energy_above_hull_meV_per_atom": 86, "magnetic_order": "antiferromagnetic", "kind_of_order_is_decided_in_this_method": false}, "notes_on_the_results": {"notes": ["With 2% less and more volume (steps of 0.02 in ln V), and the shape and atoms relaxed, in the same magnetic order, the pressure changes by +2.60 and −2.38 GPa, which is a bulk modulus of 124 GPa. Each 1% of volume changes a by 0.30% and c by 0.40%.", "The integral of the spin density's size, which is 0.16 μB per atom, changes by −6.61% when squeezed and by +7.01% when stretched, so d ln m/d ln V is 3.40.", "The remaining notes are on the crystal's structure and ground state.", "The magnetic order is undecided, since the lowest states are too close to rank with confidence. DFT often gives a metal weak moments that the real one lacks, so this one's may not be real."]}, "run_times": {"this_property": ["r²SCAN relaxation in a fixed cell, 6 runs (18 atoms, 330 k-points, spin-polarised): from 28 s (1 step) to 2.3 min (3 steps) on 16 vCPUs, summing to 7.3 min."]}}